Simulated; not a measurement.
{"formula": "Mg2Ga3CrS8", "space_group": "R-3m", "property": "effective masses", "method": {"name": "r²SCAN without spin–orbit coupling or phonons, as the bare bands' conductivity masses, averaged over each edge's carriers at 300 K", "program": "The DFT code and BoltzTraP2 26.3.1", "known_error": "We have no test on magnets, whose masses depend strongly on the functional."}, "notes": ["A carrier's mass is the harmonic mean over directions.", "The distance to the next band is the least at one k-point, among the states within 0.1 eV of the edge.", "The moments are held in their order, which a real crystal may have lost at 300 K. Another order, even of nearly the same energy, can halve or double a heavy mass.", "The remaining notes are on the crystal's structure and ground state.", "r²SCAN can choose the wrong magnetic order, or give one to a crystal that really has none."], "caution": "The crystal's structure or ground state is in some doubt; see the notes after the results.", "structure": {"cell": {"a": 7.255, "c": 17.819}, "sites": [["Mg", "6c", 0, 0, 0.3744], ["Ga", "9d", 0.5, 0, 0.5], ["Cr", "3a", 0, 0, 0], ["S", "6c", 0, 0, 0.2387], ["S", "18h", 0.1506, 0.8494, 0.0856]], "relaxed_in": "r²SCAN", "starting_structure": "a calculated one from the Alexandria database"}, "values": {"electron_mass_mₑ": 0.41, "electron_masses_by_direction_mₑ": {"in the ab plane": 0.43, "along c": 0.38}, "electron_density_of_states_mass_mₑ": 0.65, "effective_density_of_conduction_states_at_300_K_per_cm3": 1.3e+19, "distance_to_the_next_conduction_band_of_its_spin_eV": 0.0, "hole_mass_mₑ": 1.5, "hole_masses_by_direction_mₑ": {"in the ab plane": 1.0, "along c": 17}, "hole_density_of_states_mass_mₑ": 7.4, "effective_density_of_valence_states_at_300_K_per_cm3": 5.1e+20, "distance_to_the_next_valence_band_of_its_spin_eV": 0.0}, "ground_state": {"method": "r²SCAN", "program": "dft", "energy_above_hull_meV_per_atom": 93, "magnetic_order": "antiferromagnetic"}, "notes_on_the_results": {"notes": ["Two bands of one spin meet at the conduction bottom, to within 5 meV.", "The magnetic cell is twice as large as the crystal's primitive cell. That folds the bands, so the next band can be the same one, brought from another wavevector.", "The remaining notes are on the crystal's structure and ground state.", "Without a U, the gap in r²SCAN of a compound with moments on an open d shell can be several times too narrow."]}, "run_times": {"this_property": ["r²SCAN single point with band energies, 7 runs (28 atoms, 98 k-points, spin-polarised): from 10 s (bands at 1 k-point) to 2.7 min (bands at 320 k-points) on 16 vCPUs (AMD EPYC), summing to 7.6 min.", "BoltzTraP2, band interpolation and Boltzmann transport (28 atoms, 26 bands, 455 irreducible k-points): 18 s on 4 vCPUs (AMD EPYC).", "Together these used 2.1 vCPU-hours."]}}